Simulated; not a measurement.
{"formula": "Ca2Sb2O7", "space_group": "Imma", "property": "point defect", "of": {"defect": "Sb on Ca's site", "site": ["Ca", "4a", 0, 0, 0]}, "method": {"name": "DD-RSH-CAM supercell at one k-point, with the atoms held where r²SCAN left them after a search in PBEsol, and corrected for its size", "program": "Our DFT code for the hybrid's energies, with VASP 6.6.1 for the search and the defect's orbitals, our DFT code for the band gap and the permittivities, and pydefect 0.10.1 for the correction", "known_error": "This sort of defect wasn't checked systematically, but donors' levels deeper than 0.1 eV were 0.4 eV from measured ones on average, and anion vacancies' 0.2 eV. Those checks against measurement, and any on this hybrid's levels in the notes, took its energies from VASP, and weren't repeated with our DFT code's, which are used here."}, "notes": ["Only the nearest neighbours are listed, so longer bonds may be left out.", "In our tests on nine oxides of Zn, Cd or main-group metals, DD-RSH-CAM's gap was always wider than the measured one, by 0.7 eV on average. So this gap may be too wide, and levels may lie nearer one edge or both than is given.", "The remaining notes are on the crystal's structure and ground state.", "The gap in r²SCAN is typically 20 to 30% too narrow, by our tests."], "caution": "Some of these results are doubtful; see the notes after them.", "structure": {"cell": {"a": 7.314, "b": 10.228, "c": 7.479}, "sites": [["Ca", "4a", 0, 0, 0], ["Ca", "4c", 0.25, 0.25, 0.25], ["Sb", "4b", 0, 0, 0.5], ["Sb", "4d", 0.25, 0.25, 0.75], ["O", "4e", 0, 0.25, 0.8472], ["O", "8h", 0, 0.0938, 0.2713], ["O", "16j", 0.2086, 0.1182, 0.5634]], "relaxed_in": "r²SCAN", "starting_structure": "a calculated one from the Materials Project"}, "values": {"host_band_gap_eV": 5.43, "stable_charges": null, "transition_levels": [{"charges": "+3/+1", "above_valence_band_eV": 2.75, "below_conduction_band_eV": 2.69}, {"charges": "+1/0", "above_valence_band_eV": null, "below_conduction_band_eV": null}]}, "ground_state": {"method": "r²SCAN", "program": "our DFT code", "energy_above_hull_meV_per_atom": 0, "magnetic_order": "none"}, "notes_on_the_results": {"notes": ["Charges from +3 to +1 were calculated, in a supercell of 88 atoms whose images lie 10.5 Å apart. There, at one mean-value k-point, away from Γ, VASP relaxed 13 defect structures with PBEsol, and then, with r²SCAN, the best at each charge that the defect held. A relaxation stops, often at its first step in the second functional, once it is predicted to gain under 4 meV more in the first or 8 meV in the second, and that gain is counted. One that runs out of steps may have up to 50 meV left. The size correction (after Kumagai and Oba) uses a static permittivity of 12 to 21 by axis. Of two sites it is on the one that is lowest at a charge of +3, by 0.41 eV in PBEsol. Its other charges were started only there, and on another site its levels may differ.", "VASP then ran DD-RSH-CAM on three of the defect's structures and on the perfect cell, with the atoms held. Those are the states that were stable in r²SCAN or might become so, and the hybrid hasn't tested any other charge. The valence-band top is the perfect cell's highest level, moved by r²SCAN's step from its k-point to the true top, and the gap of 5.4 eV is DD-RSH-CAM's by our DFT code. These values leave out spin–orbit coupling, which hardly changes the ground state's gap. DD-RSH-CAM's share of exact exchange falls from 100% at short range to 27% at long range, which is the inverse of the crystal's electronic permittivity, and is half way between at 0.3 Å. Our DFT code then ran each of VASP's DD-RSH-CAM supercells again, with its own PAW files, starting from VASP's spins, and sought no other spin. The hybrid's energies and forces, the potentials for its size corrections and the perfect cell's levels are all our DFT code's. VASP's runs give only the shapes and heights of the defect's orbitals, which decide whether a state counts, and the atoms' shares of the spin.", "The study in r²SCAN has these doubts. No charge more negative than +1 was calculated. The defect may rearrange again to take more carriers, so which of those are stable isn't known. The hybrid ran only on its structures, so a level beside a charge of 0 isn't settled here either.", "As the Fermi level rises through the gap, the defect's charge seems to go from +3 to +1, then 0. (+3/+1) lies 2.75 eV above the valence-band top and 2.69 eV below the conduction-band bottom. It takes more than one electron at once (negative U), and there the charge +2 lies 0.12 eV higher. (+1/0) is shallow: no supercell had that charge, and a hydrogen-like model with a calculated band mass of 0.35 free-electron masses binds it by roughly 0.018 eV. No negative state was found to be stable in the gap.", "Counting from the valence-band top, the study from r²SCAN's energies, in HSE06's gap of 3.8 eV, has (+3/+1) at 1.69 eV; (+1/0) shallow, about 0.018 eV from the conduction-band bottom by a hydrogen-like model. That puts (+3/+1) 2.10 eV below HSE06's conduction-band bottom. Not all of that study's levels are settled.", "At a charge of +3, it has 7 O at 1.93 to 2.38 Å, where Ca had 6 O at 2.24 to 2.50 Å, and lies 0.3 Å off the site. At a charge of +1, it has 7 O at 2.14 to 2.59 Å, where Ca had 6 O at 2.24 to 2.50 Å.", "At a charge of +3, DD-RSH-CAM leaves a force of 1.4 eV/Å, net of any in the perfect cell, on an atom, so that state might gain up to some tenths of an eV by relaxing.", "No run was made at a charge of 0, so a deeper state there isn't ruled out. No run was made at a negative charge, since the search stops where PBEsol shows no level of the defect's own for more electrons, so such a state isn't ruled out. No search was made for a distortion that traps its electron on the host's atoms, and one so light is taken to stay free.", "The remaining notes are on the crystal's structure and ground state.", "Only estimates put some other structures of this formula higher, so one may still be lower. They rest partly on a stored DFT result in our DFT code's r²SCAN+rVV10, shifted by a fit to the scale of our DFT code's r²SCAN, and partly on structures that a learned potential relaxed, and DFT didn't."]}, "run_times": {"this_property": ["Our DFT code, r²SCAN DFPT permittivity and Born charges with their ground state (22 atoms, 45 k-points, further k-points of its own for the field's response): 19 s on 16 vCPUs (AMD EPYC).", "Our DFT code, RPA@r²SCAN dielectric matrix at one q-point with its ground state (22 atoms, 4 k-points, 1,167 empty bands, 150 eV screening cutoff): 28 s on 16 vCPUs (AMD EPYC).", "Our DFT code, DD-RSH-CAM single point (22 atoms, 45 k-points): 91 s on 16 vCPUs (AMD EPYC).", "Our DFT code, DD-RSH-CAM's screened stand-in single point with band energies (22 atoms, 45 k-points, bands at 2 k-points): 2.1 min on 16 vCPUs (AMD EPYC).", "Our DFT code, r²SCAN single point (22 atoms, 45 k-points): 6 s on 4 vCPUs (Intel Xeon 6975P-C).", "Our DFT code, HSE06 single point with band energies (22 atoms, 45 k-points, bands at 2 k-points): 1.9 min on 16 vCPUs (AMD EPYC).", "Our DFT code, r²SCAN single point with band energies (22 atoms, 4×4×4 k-mesh, bands at 4 k-points): 14 s on 4 vCPUs (Intel Xeon 6975P-C).", "Our DFT code, r²SCAN DFPT Γ-point phonons, permittivity and Born charges with their ground state (22 atoms, 45 k-points, further k-points of its own for the field's response): 55 s on 16 vCPUs (AMD EPYC).", "pydefect, finite-size charge corrections, 22 runs: 2 to 3 s each on 4 vCPUs, summing to 53 s.", "Our DFT code, DD-RSH-CAM single point of a supercell, 4 runs (88 atoms, 1 k-point): from 3.8 min to 12 min on 4 vCPUs (Intel Xeon), summing to 31 min.", "Its runs, timed or not, include those on the perfect crystal, and the semilocal search for the defect's structures."]}}